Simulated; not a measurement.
{"formula": "MoOF2", "space_group": "I4/m", "property": "magnetic ground state among collinear orders", "method": {"name": "r²SCAN+U (U = 2.7 eV on Mo)", "program": "dft", "known_error": "On oxides and halides with a U in our tests, it told rightly whether a magnet has a net moment or is an antiferromagnet in 158 of 184, missed measured ordered moments by 0.3 μB on average, and gave an order to 10 of 11 that really have none. Its competing phases and elements may have used any of our builds. Put on one zero, their energies agreed within 0.13 meV per atom in nine of ten, but about one magnetic run in fifty ended in another state."}, "notes": ["The moments are spins alone, and a site's is that within a sphere whose radius is about 0.4 of its atom's shortest bond. That holds only a third to three quarters of a 4d or 5d ion's spin.", "A label such as Mo1 counts that element's sites, in the structure's order.", "The gap in r²SCAN+U may be too narrow, but a U on Mo or W can also open a gap in a crystal that is really a metal."], "caution": "Some of these results are doubtful; see the notes after them.", "structure": {"cell": {"a": 5.618, "c": 7.635}, "sites": [["Mo", "2a", 0, 0, 0], ["Mo", "2b", 0, 0, 0.5], ["O", "4e", 0, 0, 0.2374], ["F", "8h", 0.1835, 0.3111, 0]], "relaxed_in": "r²SCAN+U (U = 2.7 eV on Mo)", "starting_structure": "a calculated one, made by putting other elements into a structure from the Materials Project or the Crystallography Open Database and relaxing it with the learned potential PET-OMat"}, "values": {"magnetic_order": "antiferromagnetic", "kind_of_order_is_decided_in_this_method": true, "net_moment_μB_per_formula_unit": 0.0, "site_moments_μB": {"Mo1": [0.73, -0.73], "Mo2": [1.54, -1.54], "O": [0.14, -0.14]}, "list_of_orders": [{"order": "the ground state's order (spins opposed in none of the Mo1–Mo2 pairs at 3.82 Å and all at 3.97 Å)", "energy_meV_per_magnetic_atom": -16.3}, {"order": "spins opposed in none of the Mo1–Mo2 pairs at 3.82 Å and 3/4 at 3.97 Å", "energy_meV_per_magnetic_atom": -12.0}, {"order": "spins opposed in none of the Mo1–Mo2 pairs at 3.82 Å and half at 3.97 Å", "energy_meV_per_magnetic_atom": -8.0}, {"order": "parallel spins", "energy_meV_per_magnetic_atom": 0}]}, "ground_state": {"method": "r²SCAN+U", "program": "dft", "energy_above_hull_meV_per_atom": 25}, "notes_on_the_results": {"notes": ["By their coarse meshes of k-points, the list's energies can be several meV off.", "The crystal's relaxation began in space group I4/mcm with 8 atoms in the primitive cell, and didn't keep that symmetry.", "Spins are parallel out to 3.82 Å, and opposed in all of the Mo1–Mo2 pairs at 3.97 Å and in all of the Mo1–Mo1 pairs at 5.51 Å. The spins form alternating (100) layers, 2.8 Å apart. The pairs that O or F bridges at over 140° are Mo–O–Mo at 3.82 Å (180°), all parallel; and Mo–F–Mo at 3.97 Å (151°), all opposed.", "This is the lowest state found from 17 collinear starts. The list's distances and energies, per Mo, are from rougher runs with fewer k-points, on one structure close to the final one. With the two compared states relaxed and with the full k-points, this state lies 13.4 meV per Mo below parallel spins. The list leaves out further states.", "The electrons with a U may settle in several states, and this is the lowest that a search found in this cell.", "Its ground state comes from a second relaxation, in which the O atoms of its straight chains began nearer to every second metal ion. That ends lower than the starting structure does, whose symmetry keeps those ions alike.", "The crystal is very soft against one strain, or unstable, and these values are for it with its symmetry kept."]}}